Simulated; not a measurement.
{"formula": "Ca2Pd5Si3", "space_group": "Ibam", "property": "optical response and colour of a metal", "method": {"name": "r²SCAN", "program": "dft", "known_error": "In our tests on 21 metals, its reflectance near 633 nm missed the measured one by 4 percentage points in the median, but by 19 to 28 in copper, TiN and AuAl₂, and in an earlier test by 38 in VN."}, "notes": ["The spectrum is that of independent particles, without local fields or spin–orbit coupling. The free electrons' damping isn't calculated, but taken as 0.1 eV. The transitions between bands are smeared by 0.1 eV, and their lifetimes, which would smooth peaks and dips, are left out.", "A reflectance is a flat surface's at normal incidence, and the colour is that of its mirror reflection in daylight. They and ε are means over polarisations. The film is free-standing and has that mean ε, and the sunlight is AM1.5G. The sphere is far smaller than the wavelength, and a value for a range is a mean over photon energy.", "The lowest plasmon is taken as the first energy at which ε₁ rises through zero with an ε₂ under 2, or under 5 if that zero is sharp. The strongest peak of energy loss can lie far higher. Over 8 eV ε₁ often grazes zero, so the plasmon can be many eV wide, and another zero could have counted. Its energy hasn't been tested against measurement."], "values": {"unscreened_plasma_energy_of_free_electrons_eV": 3.36, "least_unscreened_plasma_energy_over_polarisations_eV": 2.43, "polarisation_of_plasmon_and_onset": "along c", "lowest_plasmon_eV": 12.37, "interband_onset_eV": null, "reflectance_percent": {"450 nm": 49, "550 nm": 61, "633 nm": 69, "650 nm": 69}, "permittivity_at_633_nm": {"ε1": -11, "ε2": 12}, "interband_ε2": {"0.5 eV": 121, "0.75 eV": 61, "1 eV": 37, "1.25 eV": 27, "1.5 eV": 22, "2 eV": 11, "3 eV": 5.9, "5 eV": 5.5}, "plasmonic_quality_−ε1/ε2_at_633_nm": 0.96, "colour_CIELAB": {"L*": 83, "a*": 1, "b*": 12, "C*": 12}, "sunlight_absorbed_by_an_opaque_piece_percent": 34, "daylight_through_a_10_nm_film_percent": 40, "width_of_hyperbolic_range_eV": 0.0, "absorption_of_a_small_sphere_in_water_um2_per_um3": {"400 to 700 nm": 31, "700 to 1350 nm": 4.7}, "mean_interband_ε2_from_800_to_2500_nm": 47}, "structure": {"cell": {"a": 9.368, "b": 12.266, "c": 6.267}, "sites": [["Ca", "8j", 0.2518, 0.1314, 0], ["Pd", "4a", 0, 0, 0.25], ["Pd", "8g", 0, 0.2318, 0.25], ["Pd", "8j", 0.1276, 0.3912, 0], ["Si", "4b", 0.5, 0, 0.25], ["Si", "8j", 0.1224, 0.8775, 0]], "relaxed_in": "r²SCAN", "starting_structure": "a calculated one from the Alexandria database"}, "ground_state": {"method": "r²SCAN", "program": "dft", "energy_above_hull_meV_per_atom": 58, "magnetic_order": "none"}, "notes_on_the_results": {"notes": ["The free electrons' plasma energy is 3.36 eV (3.0 along a, 2.4 along b and 4.3 along c). The plasmon is given for light polarised along c, where the crystal conducts best. That polarisation's ε₁ first rises through zero at 3.31 eV, but with an ε₂ of 5.4 that is too damped to count as a plasmon. The lowest zero that is sharp, or has little loss, is the plasmon at 12.37 eV.", "For light polarised along c, the ε₂ of the transitions between bands is already over 1 at 0.3 eV, the lowest energy that is looked at, so no onset is given. A clear window, in which it stays under 1 just above the plasmon, is looked for only where the plasmon lies under 5 eV.", "At 633 nm, depending on the polarisation, it reflects 72% along a, 63% along b and 71% along c, a contrast of 8 points by the unrounded values.", "The absorption of a small sphere of it in water has no strong, clear peak between 0.5 and 5 eV, but rises to 63 μm² per μm³ by 5 eV. The sphere's plasmon needs ε₁ near −3.5 and a small ε₂.", "From 6.62 eV to 8 eV, the highest that is looked at, ε₁ is negative for one polarisation and positive for another, and that is the widest of several such stretches. But to count as hyperbolic it has to be larger in size than ε₂ in both, and no such range is 0.05 eV wide. Within that stretch it comes nearest at 7.26 eV, where ε is −0.50 + 3.8i along a, 0.53 + 4.0i along b and −0.23 + 3.5i along c."]}, "run_times": {"this_property": ["r²SCAN single point with independent-particle optics (20 atoms, 192 k-points, 96-point k-mesh for the optics, 299 bands, k·p interpolation between the k-points): 45 s on 16 vCPUs (AMD EPYC)."]}}